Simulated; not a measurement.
{"formula": "FeTe2", "space_group": "Pnnm", "property": "relaxed structure and ground state", "method": {"name": "r²SCAN0", "program": "dft", "in_general": "The crystal is relaxed with density functional theory in a plane-wave PAW code, using r²SCAN0, a hybrid of r²SCAN with a quarter of exact exchange, with spin. DFT starts from a learned potential's guess (PET-MAD or PET-OMat) where that lies near the starting structure, and from the starting structure too where the guess goes far. A few collinear magnetic orders are tried wherever a moment survives, and the relaxation keeps the starting symmetry unless such an order lowers it. All this is at 0 K, for perfectly ordered crystals, without zero-point energy, spin–orbit coupling, a Hubbard U or long-range dispersion forces. Here r²SCAN relaxes each crystal first and searches its magnetic orders. r²SCAN0 then relaxes it again on a coarser k-mesh, and its energy is corrected to the usual mesh by the change that r²SCAN shows between the two. In HSE06, where we tested it, that leaves an error of about 2 meV per atom in an insulator, and up to 20 in a metal. Where both functionals give a crystal no moments and a gap of over 0.15 eV, and r²SCAN shows that the coarser mesh displaces its structure, that is corrected in the same way."}, "notes": ["r²SCAN0 began from r²SCAN's result, and ran on a coarser k-mesh. Its energy is corrected to the usual mesh by the change that r²SCAN shows between the two, which in a metal leaves it uncertain by 5 to 20 meV per atom."], "values": {"volume_Å3_per_atom": 24.46, "density_g_per_cm3": 7.04, "formation_energy_eV_per_atom": -0.076, "band_gap_eV": 0.0, "magnetic_order": "ferromagnetic", "net_spin_moment_μB_per_formula_unit": 2.01, "largest_atomic_spin_moment_μB": 2.58}, "structure": {"cell": {"a": 5.561, "b": 6.459, "c": 4.086}, "sites": [["Fe", "2a", 0, 0, 0], ["Te", "4g", 0.202, 0.373, 0]], "relaxed_in": "r²SCAN0", "starting_structure": "a calculated one from the Materials Project", "before_relaxation": {"space_group": "Pnnm", "cell": {"a": 5.244, "b": 6.243, "c": 3.874}, "sites": [["Fe", "2a", 0, 0, 0], ["Te", "4g", 0.2243, 0.3628, 0]]}}, "notes_on_the_results": {"notes": ["Relaxed FeTe₂: space group Pnnm, 6 atoms in the primitive cell, 24.46 Å³ per atom, 7.04 g/cm³", "Neighbours: Fe has 6 Te (2 at 2.66 and 4 at 2.76 Å) [FeTe₆ octahedron, angles 84 to 96°]. Te has 3 Fe (1 at 2.66 and 2 at 2.76 Å) and 1 Te at 2.78 Å.", "Formation energy: −0.076 eV per atom, from ferromagnetic bcc Fe (space group Im-3m) and trigonal Te (space group P3_121).", "Magnetism: ferromagnetic, with a net moment of 2.01 μB per formula unit (μ₀M = 0.319 T). The moments within atomic spheres, whose radii are about 0.4 of each atom's shortest bond and so grow with it, are Fe 2.58, Te −0.17 μB. r²SCAN gives smaller moments or none. These came from a start with parallel high spins in r²SCAN0, which ended 20 meV per atom below its run from r²SCAN's state, before any atom moved. Opposed spins of that size weren't tried, so they may lie lower.", "The d or f electrons can settle in several states. Started from orbitals that a U had ordered, they end 20 meV per atom lower than from the usual start, before r²SCAN0 moves any atom, and that state is given. The U itself isn't in the result. In a metal so small a difference may come from the coarse k-mesh, so the other state may be the lower.", "r²SCAN had relaxed the crystal to 21.19 Å³ per atom.", "Band gap (r²SCAN0): none, so it is a metal."]}, "run_times": {"this_calculation": ["The learned potential PET-OMat, first guess at the structure, which DFT may not use (6 atoms): 9 s on 4 vCPUs (AMD EPYC).", "r²SCAN single point, 15 runs: from 7 s (6 atoms, 90 k-points, light settings) to 61 s (6 atoms, 576 k-points, spin-polarised) on 4 vCPUs (Intel Xeon), summing to 5.3 min.", "r²SCAN single point, 3 runs (spin-polarised): from 8 s (12 atoms, 112 k-points, light settings) to 19 s (12 atoms, 120 k-points, light settings) on 16 vCPUs, summing to 44 s.", "r²SCAN relaxation (6 atoms, 144 k-points, 6 steps): 14 s on 4 vCPUs (Intel Xeon).", "r²SCAN relaxation (6 atoms, 280 k-points, spin-polarised, 7 steps): 16 s on 16 vCPUs (Intel Xeon).", "r²SCAN0 single point, 2 runs (6 atoms, 90 k-points): 15 s and 28 s (spin-polarised) on 16 vCPUs (Intel Xeon).", "r²SCAN0 single point, 2 runs (6 atoms, 90 k-points): 36 s and 4.2 min (spin-polarised) on 16 vCPUs.", "PBEsol+U single point, 6 runs (6 atoms, 24 k-points, spin-polarised): 6 to 16 s each on 4 vCPUs (Intel Xeon), summing to 61 s.", "PBEsol+U search for the lowest filling of the orbitals (6 atoms, 24 k-points, spin-polarised, light settings): 17 s on 4 vCPUs (Intel Xeon).", "r²SCAN0 relaxation (6 atoms, 90 k-points, spin-polarised, 9 steps): 20 min on 16 vCPUs (AMD EPYC).", "r²SCAN0 relaxation (6 atoms, 90 k-points, 7 steps): 37 s on 16 vCPUs (AMD EPYC).", "Together these used 7.7 vCPU-hours."]}}